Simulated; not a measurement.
{"formula": "MgGeN2", "space_group": "I-42d", "property": "point defect", "of": {"defect": "N on Ge's site"}, "method": {"name": "HSE06 supercell at one k-point, with the atoms held where r²SCAN left them after a search in PBEsol, and corrected for its size", "program": "VASP 6.6.1, with our DFT code for the band gap and the permittivities, and pydefect 0.10.1 for the correction"}, "notes": ["Charges from +1 to −1 were calculated, in a supercell of 80 atoms whose images lie 9.8 Å apart. There, at one mean-value k-point, away from Γ, VASP relaxed eleven defect structures with PBEsol, and then, with r²SCAN, the best at each charge that the defect held. A relaxation stops, often at its first step in the second functional, once it is predicted to gain under 4 meV more in the first or 8 meV in the second, and that gain is counted. One that runs out of steps may have up to 50 meV left. The size correction (after Kumagai and Oba) uses a static permittivity of 8.3 to 9.7 by axis.", "Only the nearest neighbours are listed, so longer bonds may be left out.", "The remaining notes are on the crystal's structure and ground state.", "The gap in r²SCAN is typically 20 to 30% too narrow, by our tests."], "caution": "Some of these results are doubtful; see the notes after them.", "structure": {"cell": {"a": 4.681, "c": 8.559}, "sites": [["Mg", "4a", 0, 0, 0], ["Ge", "4b", 0, 0, 0.5], ["N", "8d", 0.2889, 0.25, 0.125]], "relaxed_in": "r²SCAN", "starting_structure": "a calculated one from the Alexandria database"}, "values": {"host_band_gap_eV": 3.96, "stable_charges": null, "transition_levels": [{"charges": "+1/0", "above_valence_band_eV": 2.36, "below_conduction_band_eV": 1.6}, {"charges": "0/-1", "above_valence_band_eV": 3.04, "below_conduction_band_eV": 0.92}]}, "ground_state": {"method": "r²SCAN", "program": "our DFT code", "energy_above_hull_meV_per_atom": 27, "magnetic_order": "none"}, "notes_on_the_results": {"notes": ["VASP then ran HSE06 on three of the defect's structures and on the perfect cell, with the atoms held. Those are the states that were stable in r²SCAN or might become so, and the hybrid hasn't tested any other charge. The valence-band top is the perfect cell's highest level, moved by r²SCAN's step from its k-point to the true top, and the gap of 4.0 eV is HSE06's by our DFT code.", "The study in r²SCAN has these doubts. A separate search, for the crystal's doping limits, found this defect lower, with a formation energy at the valence-band top of 14.90 eV at a charge of −2. So which charges are stable isn't settled, nor is any level or energy that this undercuts. The hybrid ran only on its structures, so a level beside a charge of −2 isn't settled here either.", "As the Fermi level rises through the gap, the defect's charge seems to go from +1 to 0, then −1. (+1/0) lies 2.36 eV above the valence-band top and 1.60 eV below the conduction-band bottom. (0/−1) lies 3.04 eV above the valence-band top and 0.92 eV below the conduction-band bottom.", "Counting from the valence-band top, the study from r²SCAN's energies, in the same gap, has (+1/0) at 2.20 eV; (0/−1) at 3.05 eV.", "At a charge of +1, it has 4 N at 1.52 Å, where Ge had 4 N at 1.87 Å. At a charge of 0, with one unpaired electron and 77% of the atoms' spin on two N, it has 3 N at 1.46 Å, where Ge had 4 N at 1.87 Å (of which 1 N is now 2.42 Å away), and lies 0.3 Å off the site. At a charge of −1, it has 3 N at 1.50 to 1.53 Å, where Ge had 4 N at 1.87 Å (of which 1 N is now 3.03 Å away), and lies 1.0 Å off the site.", "HSE06 often makes so wide a gap too narrow, by a few tenths of an eV or, in the widest, by over 2 eV, so levels may lie further from one edge or both than is given, and one just inside the true gap may be missed.", "The remaining notes are on the crystal's structure and ground state.", "The crystal lies 27 meV per atom above another structure of this formula, one from the Materials Project in space group Pna2_1."], "on_the_method": {"known_error": "This sort of defect wasn't checked systematically, but donors' levels deeper than 0.1 eV were 0.3 eV from measured ones on average, and anion vacancies' 0.5 eV."}}, "run_times": {"this_property": ["Our DFT code, r²SCAN single point (8 atoms, 5×5×5 k-mesh): 5 s on 4 vCPUs (AMD EPYC).", "Our DFT code, HSE06 single point with band energies (8 atoms, 75 k-points, bands at 2 k-points): 18 s on 16 vCPUs (AMD EPYC).", "Our DFT code, r²SCAN single point with band energies (8 atoms, 6×6×6 k-mesh, bands at 4 k-points): 6 s on 4 vCPUs (AMD EPYC).", "Our DFT code, r²SCAN DFPT Γ-point phonons, permittivity and Born charges with their ground state (8 atoms, 5×5×5 k-mesh, further k-points of its own for the field's response): 35 s on 4 vCPUs (AMD EPYC).", "pydefect, finite-size charge corrections, 12 runs: 2 to 4 s each on 4 vCPUs, summing to 31 s.", "Its runs, timed or not, include those on the perfect crystal, and the semilocal search for the defect's structures."]}}